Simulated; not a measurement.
{"formula": "PuAuSbH", "space_group": "P4/nmm", "property": "band gap", "method": {"name": "HSE06, without phonons or spin–orbit coupling", "program": "dft", "known_error": "In our tests HSE06 closed several narrow gaps, of up to 0.3 eV, and an optical one of 0.75 eV. A zero can also be false where the real crystal has a lower symmetry."}, "notes": ["The run keeps the crystal's symmetry, so it could miss a gap that needs orbitals or charges to order.", "The remaining notes are on the crystal's structure and ground state.", "A partly filled 5f shell has several states in r²SCAN, and a calculation can end in one that is up to 0.1 eV per atom above the lowest, with another gap and another ranking of the magnetic orders. In our tests, r²SCAN's volumes for metals with moments on plutonium ran from 6% too small to 10% too large.", "The ground state's moments on plutonium are the spins alone, without the orbital moments that spin–orbit coupling brings. The real moments on plutonium, and their order, may be quite different, and in many such metals they vanish.", "DFT can miss strong correlation in the 5f bands of plutonium, so the real states at the Fermi level may be quite different.", "r²SCAN can give a metal moments that are too large, or that the real one lacks, and can choose the wrong order."], "caution": "The crystal's structure or ground state is in some doubt; see the notes after the results.", "structure": {"origin_choice": 2, "cell": {"a": 4.363, "c": 7.822}, "sites": [["Pu", "2c", 0.25, 0.25, 0.3554], ["Au", "2a", 0.75, 0.25, 0], ["Sb", "2c", 0.25, 0.25, 0.7737], ["H", "2b", 0.75, 0.25, 0.5]], "relaxed_in": "r²SCAN", "starting_structure": "a calculated one from the Alexandria database"}, "values": {"band_gap_eV": 0.0}, "ground_state": {"method": "r²SCAN", "program": "dft", "energy_above_hull_meV_per_atom": 24, "band_gap_eV": 0.0, "band_gap_with_spin_orbit_eV": 0.0, "magnetic_order": "antiferromagnetic"}, "notes_on_the_results": {"notes": ["The bands touch, cross or nearly do, so any gap is under 0.05 eV.", "The band edges aren't followed once the gap has closed, so how far the bands overlap or have crossed is unknown.", "The remaining notes are on the crystal's structure and ground state.", "In its magnetic order, a distortion shifts atoms by up to 0.04 Å, which is averaged out in the structure that is given."]}, "run_times": {"this_property": ["HSE06 single point with band energies, 2 runs (32 atoms, 24 k-points, bands at 9 k-points, spin-polarised): 1.7 to 1.9 h each on 32 vCPUs (AMD EPYC).", "PBEsol+U single point, with its SCF unconverged (32 atoms, 8 k-points, spin-polarised): 2.4 min on 4 vCPUs (AMD EPYC).", "PBEsol+U single point, 2 runs (32 atoms, 8 k-points, spin-polarised): 46 s to 1.8 min each on 4 vCPUs (AMD EPYC).", "PBEsol+U search for the lowest filling of the orbitals, with its SCF unconverged (32 atoms, 8 k-points, spin-polarised, light settings): 3.8 min on 4 vCPUs (AMD EPYC).", "HSE06 single point (32 atoms, 24 k-points, spin-polarised): 5.2 h on 32 vCPUs (AMD EPYC).", "HSE06 single point with band energies, with its SCF unconverged, 2 runs (32 atoms, 24 k-points, bands at 9 k-points, spin-polarised): 6.6 to 19 min each on 32 vCPUs (AMD EPYC).", "Together these used 297 vCPU-hours."]}}